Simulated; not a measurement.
{"title": "Al in place of Ga, by its depth in GaP(110)", "sort": "surface segregation", "process": "epitaxy on GaP from the vapour, or its doping, pretreatment or contamination", "equation": "Al (deep) + Ga (shallow) → Al (shallow) + Ga (deep)", "surface": "GaP(110): unreconstructed, and the face of cleavage rather than the usual one of growth. It is clean.", "series": [{"series": "surface segregation, as the crystal changes (dopant: Al; its sublattice: cation sites; face: (110); cover: none)", "what_changes": "the crystal", "here": "GaP"}, {"series": "surface segregation, as the face changes (dopant: Al; its sublattice: cation sites; crystal: GaP; cover: none)", "what_changes": "the face", "here": "(110)"}, {"series": "surface segregation, as the dopant changes (its sublattice: cation sites; crystal: GaP; face: (110); cover: none)", "what_changes": "the dopant", "here": "Al"}], "method": {"slab": "The slab has 9 atomic layers, and was built at the bulk's r²SCAN+rVV10 lattice constants. Its lowest layer is held, as is the underside's ending of H. The top's reconstruction and cover were chosen, and weren't tested against others. The dopant was relaxed from the lattice's sites. No other form, such as an interstitial, was searched for. For this record DFT relaxed all but the 24 held atoms of the slab's 120 (AlGa₅₃P₅₄H₁₂), in a periodic cell of 11.53 by 10.87 Å at 90° (1.25 nm²) that is 30 Å high.", "dft": "Plane-wave PAW DFT in our DFT code, with a cutoff of 510 eV (around which the plane waves fade out), a 2×2 mesh of k-points shifted from Γ by 0.5 and 0.5 of a step, Gaussian smearing of 0.02 eV and a dipole correction. Structures were converged on r²SCAN+rVV10's own forces, to 0.03 eV/Å unless a doubt says otherwise, by our optimiser, in which a learned potential only chooses the next point. Each energy is then a single point with a search for lower electronic states, magnetic ones included. The values in HSE06-D3(BJ), rev-vdW-DF2, RPBE and ωB97M-V are such single points on r²SCAN+rVV10's structures, and not those methods' own minima or saddles. RPBE has no dispersion term, so can put a state that dispersion binds, as it does a large adsorbed molecule, far too high.", "search": "Each slab was relaxed by DFT from the built lattice, with no search for rebuilt forms, so a lower form may exist."}, "known_errors": ["This sort of step missed our check against measurements. Against 6 measured segregation enthalpies on Si(001) and Ge(001), r²SCAN+rVV10 was off by 0.29 eV on average (53% of their mean size), and too low in 4. On the same structures the error was 0.30 eV (53%) in HSE06-D3(BJ), 0.26 eV (47%) in rev-vdW-DF2, 0.28 eV (51%) in RPBE. Of 9 differences over 0.3 eV between those cases, r²SCAN+rVV10 had the right sign in 8, and was off by 0.39 eV (72%) on average. The references are all one laboratory's, from growth that may not have reached equilibrium, and no compound was checked.", "On our structures, mostly of non-metals, VASP's single points repeated 133 of r²SCAN+rVV10's barriers to 0.008 eV on average (1% of their mean size), and 159 reaction energies to 0.012 eV (1%). A finer k-mesh moved such values by under 0.01 eV on average (under 1%), and by 0.17 eV at most.", "Segregation energies can depend more on the k-mesh than that average, where the dopant gives a carrier. A dopant can also give its carrier to the surface's own states, and its energy then needn't have levelled off by the deep reference's layer.", "Energies are electronic ones, extrapolated to no smearing, with no zero-point, thermal or entropy terms and no spin–orbit coupling. They hold for this slab and coverage, and the slab's size wasn't varied for this case."], "values": [{"quantity": "segregation energy to the top atomic layer", "definition": "The neutral slab's energy with the Al atom there, less that with it in the sixth atomic layer, so it's negative where the shallower site is favoured. There is one Al atom to 125 Å² of the face, so neither state is the dilute bulk's.", "eV": {"r²SCAN+rVV10": 0.19, "HSE06-D3(BJ)": 0.21, "rev-vdW-DF2": 0.23, "RPBE": 0.26, "ωB97M-V": 0.2}, "agreement": "The slab's 4 methods with dispersion agree on the sign, and span 0.04 eV, or 21% of r²SCAN+rVV10's value. RPBE, without dispersion, has the same sign as r²SCAN+rVV10."}, {"quantity": "segregation energy to the second atomic layer", "definition": "As for the value before, at this site.", "eV": {"r²SCAN+rVV10": -0.04, "HSE06-D3(BJ)": -0.05, "rev-vdW-DF2": -0.02, "RPBE": -0.03, "ωB97M-V": -0.05}, "agreement": "The slab's 4 methods with dispersion agree on the sign, and span 0.03 eV."}, {"quantity": "segregation energy to the third atomic layer", "definition": "As for the value before, at this site.", "eV": {"r²SCAN+rVV10": 0.01, "HSE06-D3(BJ)": 0.0, "rev-vdW-DF2": 0.01, "RPBE": 0.0, "ωB97M-V": 0.0}, "agreement": "The slab's 4 methods with dispersion span 0.01 eV."}, {"quantity": "segregation energy to the fourth atomic layer", "definition": "As for the value before, at this site.", "eV": {"r²SCAN+rVV10": 0.0, "HSE06-D3(BJ)": 0.0, "rev-vdW-DF2": 0.0, "RPBE": 0.0, "ωB97M-V": 0.0}, "agreement": "The slab's 4 methods with dispersion span 0.00 eV."}], "states": {"about": "All of these are r²SCAN+rVV10's, unless a key names another method. An atom's number is its place in the cell, and a bonded neighbour is any atom within about 1.3 times the sum of the covalent radii, which at a saddle can be a mere contact. A slab's gap and edges are those of the whole thin slab at its k-points, surface states and underside included, so they aren't the material's own. Those points omit Γ, so they can overstate even the slab's gap, and serve only to compare states. The dipole is the whole cell's, and is positive where its positive end is on top.", "each": [{"state": "Al in the top atomic layer", "formula": "AlGa₅₃P₅₄H₁₂", "forms_relaxed_by_dft": 1, "bonded_neighbours_Å": {"Al5": "P2 2.32, P3 2.32, P17 2.33"}, "bader_charges_e": {"Al5": 2.1}, "gap_eV": {"r²SCAN+rVV10": 1.76, "HSE06-D3(BJ)": 2.2}, "band_edges_from_the_vacuum_eV": {"r²SCAN+rVV10": {"highest_filled": -5.69, "lowest_empty": -3.94}, "HSE06-D3(BJ)": {"highest_filled": -5.92, "lowest_empty": -3.72}}, "dipole_e_Å": -0.25, "positions_Å": "P2 3.84 1.14 22.86; P3 7.70 1.14 22.86; Al5 5.77 2.27 22.26; P17 5.77 4.02 20.72"}, {"state": "Al in the second atomic layer", "formula": "AlGa₅₃P₅₄H₁₂", "forms_relaxed_by_dft": 1, "bonded_neighbours_Å": {"Al14": "P23 2.36, P22 2.36, P2 2.36, P26 2.39"}, "bader_charges_e": {"Al14": 2.19}, "gap_eV": {"r²SCAN+rVV10": 1.73, "HSE06-D3(BJ)": 2.18}, "band_edges_from_the_vacuum_eV": {"r²SCAN+rVV10": {"highest_filled": -5.72, "lowest_empty": -3.99}, "HSE06-D3(BJ)": {"highest_filled": -5.94, "lowest_empty": -3.76}}, "dipole_e_Å": -0.26, "positions_Å": "P2 3.84 1.16 22.86; Al14 3.84 -0.05 20.83; P22 1.92 -1.42 20.72; P23 5.77 -1.42 20.72; P26 3.84 1.27 18.84"}, {"state": "Al in the third atomic layer", "formula": "AlGa₅₃P₅₄H₁₂", "forms_relaxed_by_dft": 1, "bonded_neighbours_Å": {"Al29": "P41 2.35, P26 2.36, P27 2.36, P17 2.37"}, "bader_charges_e": {"Al29": 2.21}, "gap_eV": {"r²SCAN+rVV10": 1.74, "HSE06-D3(BJ)": 2.19}, "band_edges_from_the_vacuum_eV": {"r²SCAN+rVV10": {"highest_filled": -5.71, "lowest_empty": -3.98}, "HSE06-D3(BJ)": {"highest_filled": -5.94, "lowest_empty": -3.75}}, "dipole_e_Å": -0.26, "positions_Å": "P17 5.77 4.02 20.73; P26 3.84 1.27 18.83; P27 7.69 1.27 18.83; Al29 5.77 2.65 18.79; P41 5.77 4.01 16.87"}, {"state": "Al in the fourth atomic layer", "formula": "AlGa₅₃P₅₄H₁₂", "forms_relaxed_by_dft": 1, "bonded_neighbours_Å": {"Al38": "P46 2.36, P47 2.36, P26 2.36, P50 2.36"}, "bader_charges_e": {"Al38": 2.21}, "gap_eV": {"r²SCAN+rVV10": 1.75, "HSE06-D3(BJ)": 2.2}, "band_edges_from_the_vacuum_eV": {"r²SCAN+rVV10": {"highest_filled": -5.72, "lowest_empty": -3.96}, "HSE06-D3(BJ)": {"highest_filled": -5.94, "lowest_empty": -3.74}}, "dipole_e_Å": -0.26, "positions_Å": "P26 3.84 1.28 18.83; Al38 3.84 -0.07 16.89; P46 1.92 -1.43 16.88; P47 5.77 -1.43 16.88; P50 3.84 1.29 14.96"}, {"state": "Al in the sixth atomic layer", "formula": "AlGa₅₃P₅₄H₁₂", "forms_relaxed_by_dft": 1, "bonded_neighbours_Å": {"Al62": "P70 2.36, P71 2.36, P50 2.36, P74 2.36"}, "bader_charges_e": {"Al62": 2.21}, "gap_eV": {"r²SCAN+rVV10": 1.75, "HSE06-D3(BJ)": 2.2}, "band_edges_from_the_vacuum_eV": {"r²SCAN+rVV10": {"highest_filled": -5.71, "lowest_empty": -3.96}, "HSE06-D3(BJ)": {"highest_filled": -5.94, "lowest_empty": -3.73}}, "dipole_e_Å": -0.26, "positions_Å": "P50 3.84 1.29 14.97; Al62 3.84 -0.07 13.03; P70 1.92 -1.43 13.05; P71 5.77 -1.43 13.05; P74 3.84 1.29 11.10"}]}, "run_times": ["r²SCAN+rVV10 relaxation in our DFT code, with the learned potential PET-MAD choosing the steps, 5 runs (120 atoms): 100 to 254 s each on 16 vCPUs (AMD EPYC, Intel Xeon).", "r²SCAN+rVV10 single point in our DFT code, with a search for lower electronic states, 5 runs (120 atoms): 139 to 783 s each on 16 vCPUs (AMD EPYC, Intel Xeon).", "rev-vdW-DF2 single point in our DFT code, with a search for lower electronic states, 5 runs (120 atoms): 142 to 455 s each on 16 vCPUs (Intel Xeon, Intel Xeon 6975P-C).", "RPBE single point in our DFT code, with a search for lower electronic states, 5 runs (120 atoms): 94 to 411 s each on 16 vCPUs (AMD EPYC, AMD EPYC 9755, Intel Xeon).", "HSE06-D3(BJ) single point in our DFT code, with a search for lower electronic states, 5 runs (120 atoms): 1,079 to 1,559 s each on 16 vCPUs (AMD EPYC, AMD EPYC 9755, Intel Xeon).", "a run of our DFT code that needed more memory, 5 runs (120 atoms): 1,206 to 2,231 s each on 16 vCPUs (AMD EPYC, AMD EPYC 9755, Intel Xeon, Intel Xeon 6975P-C).", "ωB97M-V single point in our DFT code, with a search for lower electronic states, 4 runs (120 atoms): 65 to 67 s each on one H100.", "ωB97M-V single point in our DFT code, with a search for lower electronic states (120 atoms): 1,622 s on 32 vCPUs (AMD EPYC)."]}